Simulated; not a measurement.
{"formula": "Hf3Ti2Ir3", "space_group": "P6_3/mcm", "property": "Mössbauer parameters", "of": {"nucleus": "193Ir"}, "method": {"name": "r²SCAN", "program": "dft", "known_error": "These runs use the DFT code's usual PAW data, as the ground state did."}, "notes": ["The hyperfine field rests on the calculated magnetic order, leaves out its orbital and dipolar parts, which can be as large, and isn't given as a value. It has hardly been tested at this nucleus, and may be several times off.", "Spin–orbit coupling is left out, which can move the gradients at and beside Hf and Ir. In our tests it moved some heavy elements' by next to nothing, and Bi's in Bi₂Se₃ by over half.", "The gradients are those of the magnetic state, whose order, uneven filling of the orbitals or slight distortion can give a site a gradient or an asymmetry that the structure's symmetry forbids."], "caution": "The crystal's structure or ground state is in some doubt; see the notes after the results.", "values": {"sites": {"Ir": {"isomer_shift_mm_per_s": 2.09, "quadrupole_splitting_mm_per_s": 0.31, "Vzz_1e21_V_per_m2": 2.01, "asymmetry": 0.13, "Vzz_axis": "at right angles to c", "contact_hyperfine_field_T": null}}}, "structure": {"cell": {"a": 7.85, "c": 5.236}, "sites": [["Hf", "6g", 0.2445, 0, 0.25], ["Ti", "4d", "1/3", "2/3", 0], ["Ir", "6g", 0.5963, 0, 0.25]], "relaxed_in": "r²SCAN", "starting_structure": "a guess, made by putting other elements into another crystal's structure, and relaxing or resizing it with learned potentials"}, "ground_state": {"method": "r²SCAN", "program": "dft", "energy_above_hull_meV_per_atom": 0, "magnetic_order": "antiferromagnetic", "kind_of_order_is_decided_in_this_method": false}, "notes_on_the_results": {"notes": ["The parameters are for atoms at rest. Velocities are for the γ ray of 73 keV. The splitting has the sign of eQVzz, for the ground level's tabulated quadrupole moment Q of +751 mb (Stone, IAEA, INDC(NDS)-0833, 2021).", "At Ir, a coarser mesh of k-points changes the quadrupole splitting by 0.05 mm/s.", "At Ir the calculation gives a contact hyperfine field of zero.", "By Löwdin's projections in the DFT code, Ir's d orbitals hold 7.99 electrons, and dxy + dx²−y² − (dxz + dyz)/2 − dz² is −0.02, with z along the axis of Vzz. These counts move charge from anions to cations, so they compare only between sites with like neighbours, and to about 0.03 electron. A positive imbalance makes Vzz more positive, but uneven p orbitals, which aren't counted, often outweigh it.", "The isomer shift is against Ir metal, from the density at the nucleus by a straight line that is fitted to the measured shifts of 7 sites. So few sites make the known error itself unsure, and five of them are complex ions, which we calculated in salts of our own choice.", "The remaining notes are on the crystal's structure and ground state.", "The magnetic order is undecided, since the lowest states are too close to rank with confidence. DFT often gives a metal weak moments that the real one lacks, so this one's may not be real."]}, "run_times": {"this_property": ["r²SCAN single point with electric field gradients (16 atoms, 768 k-points, spin-polarised): 2.8 min on 16 vCPUs (Intel Xeon).", "r²SCAN single point with electric field gradients on a coarser k-mesh as a check (16 atoms, 490 k-points, spin-polarised): 13 min on 4 vCPUs (Intel Xeon).", "r²SCAN single point (16 atoms, 490 k-points, spin-polarised): 1.7 min on 16 vCPUs (AMD EPYC).", "Together these used 2.1 vCPU-hours."]}}